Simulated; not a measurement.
{"formula": "Mn(BF4)2", "space_group": "C2/m", "property": "magnetic ground state among collinear orders", "method": {"name": "r²SCAN+U+rVV10 (U = 1.7 eV on Mn)", "program": "dft", "known_error": "On oxides and halides with a U in our tests, it told rightly whether a magnet has a net moment or is an antiferromagnet in 158 of 184, missed measured ordered moments by 0.3 μB on average, and gave an order to 10 of 11 that really have none. Its competing phases and elements may have used any of our builds. Put on one zero, their energies agreed within 0.13 meV per atom in nine of ten, but about one magnetic run in fifty ended in another state."}, "notes": ["The moments are spins alone, and a site's is that within a sphere whose radius is about 0.4 of its atom's shortest bond.", "In our tests on five chlorides and bromides, the gap in r²SCAN with a U was up to 1.5 eV too narrow. We have tested no fluoride, whose gap may be several eV too narrow."], "caution": "Some of these results are doubtful; see the notes after them.", "values": {"magnetic_order": "ferromagnetic", "kind_of_order_is_decided_in_this_method": false, "net_moment_μB_per_formula_unit": 5.0, "magnetisation_T": 0.48, "site_moments_μB": {"Mn": 4.29}, "list_of_orders": [{"order": "spins opposed in all of the Mn–Mn pairs at 5.05 Å and half at 5.37 Å", "energy_meV_per_magnetic_atom": -0.3}, {"order": "spins opposed in all of the Mn–Mn pairs at 5.05 Å and all at 5.37 Å", "energy_meV_per_magnetic_atom": -0.3}, {"order": "spins opposed in all of the Mn–Mn pairs at 5.05 Å and none at 5.37 Å", "energy_meV_per_magnetic_atom": -0.3}, {"order": "spins opposed in none of the Mn–Mn pairs at 5.05 Å and all at 5.37 Å", "energy_meV_per_magnetic_atom": -0.1}, {"order": "parallel spins", "energy_meV_per_magnetic_atom": 0}]}, "structure": {"cell": {"a": 9.282, "b": 5.396, "c": 5.049, "beta": 105.56}, "sites": [["Mn", "2a", 0, 0, 0], ["B", "4i", 0.2008, 0, 0.6792], ["F", "4i", 0.1595, 0, 0.3875], ["F", "4i", 0.3523, 0, 0.7765], ["F", "8j", 0.1328, 0.206, 0.7723]], "relaxed_in": "r²SCAN+U+rVV10 (U = 1.7 eV on Mn)", "starting_structure": "a calculated one from the Alexandria database"}, "ground_state": {"method": "r²SCAN+U+rVV10", "program": "dft", "energy_above_hull_meV_per_atom": 52}, "notes_on_the_results": {"notes": ["By their coarse meshes of k-points, the list's energies can be several meV off.", "The lowest orders that were compared lie within 1 meV per magnetic atom of each other, so in this method the crystal would order only below about 10 K, if at all, unless other pairs of spins couple more strongly.", "In a separate calculation of its elastic constants at 0 K, a strain lowered the structure's energy, so it came out mechanically unstable. These values are for it undistorted.", "The crystal lies 52 meV per atom above another structure of this formula, a measured one (COD 4331423) in space group Pnma.", "The magnetic order is undecided, since the lowest states are too close to rank with confidence. One of them has opposed spins and no net moment, and the values are for another.", "No state is clearly lower than this one, of those found from ten collinear starts. The list's distances and energies, per Mn, are from rougher runs with fewer k-points, on the structure relaxed from parallel spins. With the full k-points, and relaxed only where that promised a gain, the best other state lies 0.3 meV per Mn lower. That is so slight that parallel spins are shown by convention. The gap depends on the order: in r²SCAN+U+rVV10 and on the same k-points, another state, with opposed spins and no net moment, has a gap that is 0.10 eV wider. The list leaves out further states, from 0.0 up."]}}